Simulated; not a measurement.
{"formula": "Rb3Ge2Br5Cl2", "space_group": "I4/mmm", "property": "band gap", "method": {"name": "HSE06, without phonons or spin–orbit coupling, but for the values that name the coupling", "program": "dft", "known_error": "In our tests on 31 oxides and halides of Zn, Cd, Ga, In, Ge, Sn or Sb, HSE06's gap was nearly always narrower than the measured one, by 0.55 eV on average."}, "notes": ["Coordinates of k are in the reciprocal axes of the conventional cell."], "values": {"band_gap_eV": 1.34, "gap_type": "direct", "valence_top_at": "zone-boundary point k = (0.5, 0.5, 0)", "conduction_bottom_at": "zone-boundary point k = (0.5, 0.5, 0)", "least_direct_gap_eV": 1.34, "band_gap_with_spin_orbit_eV": 1.27}, "structure": {"cell": {"a": 5.436, "c": 27.113}, "sites": [["Rb", "2a", 0, 0, 0], ["Rb", "4e", 0, 0, 0.1833], ["Ge", "4e", 0, 0, 0.3956], ["Br", "2b", 0, 0, 0.5], ["Br", "8g", 0, 0.5, 0.1007], ["Cl", "4e", 0, 0, 0.3015]], "relaxed_in": "r²SCAN+rVV10", "starting_structure": "a calculated one from the Alexandria database"}, "ground_state": {"method": "r²SCAN+rVV10", "program": "dft", "energy_above_hull_meV_per_atom": 45, "band_gap_eV": 0.98, "magnetic_order": "none"}, "notes_on_the_results": {"notes": ["The gap with spin–orbit coupling is HSE06's, less the 0.07 eV that the coupling takes from the gap in r²SCAN on this structure."]}, "run_times": {"this_property": ["HSE06 single point with band energies (12 atoms, 49 k-points, bands at 2 k-points): 30 s on 16 vCPUs (Intel Xeon).", "r²SCAN single point, 2 runs (12 atoms): 8 s (25 k-points) and 16 s (100 k-points) on 4 vCPUs (Intel Xeon).", "r²SCAN single point with band energies, 6 runs (12 atoms, 25 k-points): from 8 s (bands at 7 k-points) to 19 s (bands at 29 k-points) on 4 vCPUs (Intel Xeon), summing to 72 s.", "r²SCAN+SOC single point with band energies (12 atoms, 25 k-points, with a search for the band edges over many further k-points): 8 s on 16 vCPUs (Intel Xeon).", "Together these used 17 vCPU-minutes.", "Of these, the runs added for a study of the band edges with spin–orbit coupling (methods run: r²SCAN, r²SCAN+SOC) used 8.5 vCPU-minutes.", "A calculation may also rest on runs that weren't added for it."]}}